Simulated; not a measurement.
{"formula": "KNO3", "space_group": "Pnma", "property": "spin–orbit splittings at the band edges", "method": {"name": "r²SCAN with spin–orbit coupling", "program": "dft", "known_error": "In our tests on 11 semiconductors with no atom heavier than tellurium, r²SCAN's split-off energies were typically 5% under the measured ones (in Carrier and Wei, arXiv:cond-mat/0403409), while its gaps are usually too narrow, and its spin splittings have had only one test against measurement (Sakano et al., arXiv:1205.3005)."}, "notes": ["The bands, and so the gap, were made self-consistent with spin–orbit coupling, with no atom moved.", "The crystal has an inversion, which with time reversal keeps every level twofold, so no band's spins are split.", "Coordinates of k are in the reciprocal axes of the conventional cell.", "The remaining notes are on the crystal's structure and ground state.", "The gap in r²SCAN is typically 20 to 30% too narrow, by our tests."], "values": {"r²SCAN_gap_without_the_coupling_eV": 3.51, "r²SCAN_gap_with_the_coupling_eV": 3.51, "valence_top_at": "near k = (0.25, 0, 0)", "conduction_bottom_at": "Γ", "valence_spin_splitting_meV": 0, "valence_spin_splitting_coefficient_α_eV_Å": 0, "conduction_spin_splitting_meV": 0, "conduction_spin_splitting_coefficient_α_eV_Å": 0}, "structure": {"cell": {"a": 6.226, "b": 5.421, "c": 9.198}, "sites": [["K", "4c", 0.2457, 0.25, 0.0836], ["N", "4c", 0.0915, 0.25, 0.7462], ["O", "4c", 0.095, 0.25, 0.6099], ["O", "8d", 0.0917, 0.0496, 0.8144]], "relaxed_in": "r²SCAN", "starting_structure": "a measured one from the Crystallography Open Database"}, "ground_state": {"method": "r²SCAN", "program": "dft", "energy_above_hull_meV_per_atom": 0, "magnetic_order": "none"}, "notes_on_the_results": {"notes": ["Without the coupling, neither edge is a threefold level that lies clear of the other bands, so no split-off energy is given."]}, "run_times": {"this_property": ["r²SCAN+SOC single point with band energies (20 atoms, 36 k-points, with a search for the band edges over many further k-points): 10 s on 16 vCPUs (AMD EPYC)."]}}